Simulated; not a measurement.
{"formula": "WCrSi4", "space_group": "P4/mmm", "property": "optical response and colour of a metal", "method": {"name": "r²SCAN", "program": "dft", "known_error": "In our tests on 21 metals, its reflectance near 633 nm missed the measured one by 4 percentage points in the median, but by 19 to 28 in copper, TiN and AuAl₂, and in an earlier test by 38 in VN."}, "notes": ["The spectrum is that of independent particles, without local fields or spin–orbit coupling. The free electrons' damping isn't calculated, but taken as 0.1 eV. The transitions between bands are smeared by 0.1 eV, and their lifetimes, which would smooth peaks and dips, are left out.", "A reflectance is a flat surface's at normal incidence, and the colour is that of its mirror reflection in daylight. They and ε are means over polarisations. The film is free-standing and has that mean ε, and the sunlight is AM1.5G. The sphere is far smaller than the wavelength, and a value for a range is a mean over photon energy.", "The lowest plasmon is taken as the first energy at which ε₁ rises through zero with an ε₂ under 2, or under 5 if that zero is sharp.", "The remaining notes are on the crystal's structure and ground state.", "r²SCAN puts the magnetic metals Cr, Fe and Co too low in energy beside many of their compounds, so one that has been made can seem unstable, most of all where that element is among its competing phases."], "values": {"unscreened_plasma_energy_of_free_electrons_eV": 2.09, "least_unscreened_plasma_energy_over_polarisations_eV": 1.87, "polarisation_of_plasmon_and_onset": "along c", "lowest_plasmon_eV": null, "interband_onset_eV": null, "reflectance_percent": {"450 nm": 49, "550 nm": 47, "633 nm": 45, "650 nm": 45}, "permittivity_at_633_nm": {"ε1": 22, "ε2": 9.6}, "interband_ε2": {"0.5 eV": 2.7, "0.75 eV": 2.0, "1 eV": 5.2, "1.25 eV": 8.6, "1.5 eV": 8.8, "2 eV": 9.5, "3 eV": 16, "5 eV": 28}, "colour_CIELAB": {"L*": 74, "a*": -1, "b*": -2, "C*": 3}, "sunlight_absorbed_by_an_opaque_piece_percent": 55, "daylight_through_a_10_nm_film_percent": 25, "width_of_hyperbolic_range_eV": 0.0, "absorption_of_a_small_sphere_in_water_um2_per_um3": {"400 to 700 nm": 4.0, "700 to 1350 nm": 1.6}, "mean_interband_ε2_from_800_to_2500_nm": 5.6}, "structure": {"cell": {"a": 3.144, "c": 7.637}, "sites": [["W", "1a", 0, 0, 0], ["Cr", "1d", 0.5, 0.5, 0.5], ["Si", "2g", 0, 0, 0.3426], ["Si", "2h", 0.5, 0.5, 0.173]], "relaxed_in": "r²SCAN", "starting_structure": "a calculated one from the Open Quantum Materials Database"}, "ground_state": {"method": "r²SCAN", "program": "dft", "energy_above_hull_meV_per_atom": 21, "magnetic_order": "none"}, "notes_on_the_results": {"notes": ["The free electrons' plasma energy is 2.09 eV (1.9 across c and 2.5 along c). The plasmon is given for light polarised along c, where the crystal conducts best. That polarisation's ε₁ first rises through zero at 0.47 eV, but with an ε₂ of 7.8 that is too damped to count as a plasmon. That polarisation has no plasmon up to 21 eV.", "Up to 8 eV, the mean ε₂ of the transitions between bands has a local peak of 28 at 5.0 eV. For light polarised along c, the ε₂ of the transitions between bands is already over 1 at 0.3 eV, the lowest energy that is looked at, so no onset is given. But it falls under 1 higher up. Counting only energies below 5 eV, it stays there longest from 0.63 eV, and that stretch ends at 0.82 eV.", "At 633 nm, depending on the polarisation, it reflects 43% across c and 49% along c, a contrast of 6 points.", "The absorption of a small sphere of it in water has no strong, clear peak between 0.5 and 5 eV, but rises to 18 μm² per μm³ by 5 eV. The sphere's plasmon needs ε₁ near −3.5 and a small ε₂.", "From 5.43 eV to 5.73 eV, ε₁ is negative for one polarisation and positive for another, and that is the widest of several such stretches. But to count as hyperbolic it has to be larger in size than ε₂ in both, and no such range is 0.05 eV wide. Within that stretch it comes nearest at 5.52 eV, where ε is −2.2 + 28i across c and 1.9 + 24i along c."]}, "run_times": {"this_property": ["r²SCAN single point with independent-particle optics (6 atoms, 768 k-points, 192-point k-mesh for the optics, 58 bands, k·p interpolation between the k-points): 25 s on 4 vCPUs (AMD EPYC)."]}}